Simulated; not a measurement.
{"series": "Steps on Pt(100)", "what_changes": "the step's direction", "about": "These values are gathered from the members' own records, and the series may have further members that aren't given here. A pair of members is compared in the methods that have both. The methods disagree on it if two put it in opposite orders, each by more than any stated margin, and it's otherwise too close to tell if one is within that margin. Signs are counted likewise. A percentage is null where the mean size is within the margin. Agreement between methods doesn't show that they're right.", "quantities": [{"quantity": "the step's energy with the widest terraces calculated, in meV/Å", "methods_and_checks": ["Single points in VASP on PBEsol's structures, each stretched to the method's own bulk lattice, at 0 K and with no reconstruction. The slabs are about 18 Å thick, with 0.3 eV of smearing. The method missed our check against eight measured ratios of step energies, with a median error of 14% in r²SCAN+rVV10."], "members": [{"member": "the step along [010]", "note": "Of the (3 -1 1) face: The thinner slab moves PBEsol's dipole of 0.047 debye by 0.014, so the dipoles are only rough. Of the (5 -1 1) face: A numerical check moves PBEsol's 54 meV by 10 meV, so the values may be off by about as much. Of the (7 -1 1) face: A numerical check moves PBEsol's 38 meV by 6 meV, so the values may be off by about as much. The energy is negative in RPBE, by which the unreconstructed terrace may be unstable against forming steps. Of the (11 -1 1) face: A numerical check moves PBEsol's 39 meV by 7 meV, so the values may be off by about as much. The energy is negative in RPBE, by which the unreconstructed terrace may be unstable against forming steps. The steps around some island would cost no energy in RPBE, so no shape is given there. The lowest step's energy is under 20 meV/Å, so a numerical error of a few meV/Å would change the ratios and the shape greatly.", "r²SCAN+rVV10": 56.5, "PBEsol": 62.5, "RPBE": 32.6, "LDA": 69.0}, {"member": "the step along [011]", "note": "Of the (3 -1 1) face: The thinner slab moves PBEsol's dipole of 0.047 debye by 0.014, so the dipoles are only rough. Of the (5 -1 1) face: A numerical check moves PBEsol's 54 meV by 10 meV, so the values may be off by about as much. Of the (7 -1 1) face: A numerical check moves PBEsol's 38 meV by 6 meV, so the values may be off by about as much. The energy is negative in RPBE, by which the unreconstructed terrace may be unstable against forming steps. Of the (11 -1 1) face: A numerical check moves PBEsol's 39 meV by 7 meV, so the values may be off by about as much. The energy is negative in RPBE, by which the unreconstructed terrace may be unstable against forming steps. The steps around some island would cost no energy in RPBE, so no shape is given there. The lowest step's energy is under 20 meV/Å, so a numerical error of a few meV/Å would change the ratios and the shape greatly.", "r²SCAN+rVV10": 13.1, "PBEsol": 13.9, "RPBE": -4.8, "LDA": 17.6}], "agreement": {"margin": 3.0, "all methods": {"on_each_member's_sign": {"agree": 1, "disagree": 1}, "on_each_pair's_order": {"agree": 1, "disagree": 0}}, "PBEsol against r²SCAN+rVV10": {"on_each_member's_sign": {"agree": 2, "disagree": 0}, "on_each_pair's_order": {"agree": 1, "disagree": 0}, "mean_difference": 3.4, "mean_absolute_difference_as_percent_of_the_mean_size": 9.8, "mean_absolute_difference_in_changes_between_members_as_percent_of_their_mean_size": 12.0}, "RPBE against r²SCAN+rVV10": {"on_each_member's_sign": {"agree": 1, "disagree": 1}, "on_each_pair's_order": {"agree": 1, "disagree": 0}, "mean_difference": -20.9, "mean_absolute_difference_as_percent_of_the_mean_size": 60.1, "mean_absolute_difference_in_changes_between_members_as_percent_of_their_mean_size": 13.8}, "LDA against r²SCAN+rVV10": {"on_each_member's_sign": {"agree": 2, "disagree": 0}, "on_each_pair's_order": {"agree": 1, "disagree": 0}, "mean_difference": 8.5, "mean_absolute_difference_as_percent_of_the_mean_size": 24.4, "mean_absolute_difference_in_changes_between_members_as_percent_of_their_mean_size": 18.4}}}]}